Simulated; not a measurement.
{"formula": "Rb2Ag2BaI6", "space_group": "C2/m", "property": "orbital make-up of the electronic states", "method": {"name": "r²SCAN+rVV10, with Löwdin's projections of the states", "program": "our DFT code", "known_error": "In our tests on 61 crystals, our DFT code and VASP agreed within 0.05 eV on a centre and 1 point on a share nine times in ten, but another choice of orbitals often changes a share by 10 to 60% of itself, and typically moves a centre by 0.1 eV, or by 0.3 for an early metal's d and 0.7 for a metal's p."}, "notes": ["Our DFT code projects the states on free atoms' orbitals, made orthogonal by Löwdin's method, and our own script averages over energy, so counts and shares are approximate.", "A shell's centre is the mean energy of the middle 80% of its filled states, over all its element's atoms, and its marks are the means around their 10% and 90% points. Its count includes its share of the bonds, so a formally empty shell has one too.", "Energies are from the valence-band top, and states are counted down to −12 eV, or −17 for Rb 4p, Ba 5p and I 5p. A shell may have gaps between its marks, so its centre is a mean and needn't be a level. Weight in a distant band can pull a mark far out, and the centre too.", "The shares of the highest filled and the lowest empty state are means over any states that are degenerate with them. Those within 0.3 eV can differ, since a flatter band nearby can outweigh that state.", "The empty d shell of Ba is projected on for the shares, and not for the counts.", "The d shell of Ba is wide enough to take in part of the neighbours' states, so its weight in the filled states can be too high.", "These states are calculated without spin–orbit coupling, which would split Ba 5p, I 5p and Rb 4p.", "The remaining notes are on the crystal's structure and ground state.", "r²SCAN+rVV10 puts Cu's and Ag's filled d levels too high, so such a compound's gap is typically 1 to 2 eV too narrow, and can close."], "caution": "Some of these results are doubtful; see the notes after them.", "values": {"filled_shells": {"Rb 4p": {"electrons_per_atom": 6.0, "centre_eV": -10.35, "lower_mark_eV": -10.4, "upper_mark_eV": -10.3}, "Ag 4d": {"electrons_per_atom": 9.9, "centre_eV": -2.88, "lower_mark_eV": -3.6, "upper_mark_eV": -1.0}, "Ba 5p": {"electrons_per_atom": 6.0, "centre_eV": -12.59, "lower_mark_eV": -12.8, "upper_mark_eV": -11.5}, "I 5p": {"electrons_per_atom": 5.7, "centre_eV": -1.47, "lower_mark_eV": -3.2, "upper_mark_eV": -0.6}}, "shares_within_0.3_eV_of_the_valence_band_top_percent": {"I 5p": 76, "Ag 4d": 20, "Ba 5d": 1, "the rest": 2}, "shares_within_0.3_eV_of_the_conduction_band_bottom_percent": {"Ba 5d": 17, "I 5p": 14, "Ag 4d": 2, "the rest": 67}, "shares_of_the_highest_filled_state_percent": {"I 5p": 79, "Ag 4d": 20, "the rest": 1}, "shares_of_the_lowest_empty_state_percent": {"Ba 5d": 31, "I 5p": 10, "Ag 4d": 1, "the rest": 58}}, "structure": {"cell": {"a": 15.392, "b": 8.683, "c": 8.591, "beta": 118.89}, "sites": [["Rb", "4i", 0.242, 0, 0.6977], ["Ag", "4i", 0.4466, 0, 0.3101], ["Ba", "2a", 0, 0, 0], ["I", "4i", 0.2447, 0, 0.12], ["I", "8j", 0.0721, 0.2555, 0.341]], "relaxed_in": "r²SCAN+rVV10", "starting_structure": "a calculated one from the Alexandria database"}, "ground_state": {"method": "r²SCAN+rVV10", "program": "our DFT code", "energy_above_hull_meV_per_atom": 97, "magnetic_order": "none"}, "notes_on_the_results": {"notes": ["The highest energy at which Rb 4p holds most of the states is −10.29 eV, and the next band begins 6.50 eV above that. The highest energy at which Ba 5p holds most of the states is −12.69 eV, and the next band begins 0.70 eV above that.", "The rest of the states lies in shells that aren't named, such as most elements' outer s, or in no orbital, as between the atoms. At the conduction-band bottom it is so large that the named shells are a poor description. Most metals' empty p shells aren't projected on, so their neighbours' counts and shares take in part of that weight."]}, "run_times": {"this_property": ["Our DFT code, r²SCAN+rVV10 single point with density of states, 2 runs (11 atoms, 4×4×4 k-mesh, 648-point k-mesh for the density of states): 33 to 93 s each on 16 vCPUs.", "Of these, the runs added for the analysis of the shells (methods run: r²SCAN+rVV10) used 25 vCPU-minutes.", "Of these, the runs added for the analysis of the band edges (methods run: r²SCAN+rVV10) used 8.8 vCPU-minutes.", "A calculation may also rest on runs that weren't added for it."]}}